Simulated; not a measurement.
{"formula": "InSe3", "space_group": "P1", "property": "band gap", "method": {"name": "HSE06, without phonons or spin–orbit coupling, but for the values that name the coupling", "program": "dft", "known_error": "In our tests on 150 semiconductors to which it gave 1 to 4 eV, HSE06 missed the measured gap by 0.3 eV on average, and was up to about 1 eV too narrow in ionic ones."}, "notes": ["HSE06's band edges were sought on its k-mesh, at points where the ground state's bands lie at or near their edges, and where its own levels pointed to a narrower gap. So a place that symmetry doesn't fix is usually taken from those bands, and is only rough.", "Coordinates of k are in the reciprocal axes of the conventional cell."], "values": {"band_gap_eV": 1.4, "gap_type": "indirect, but nearly direct", "valence_top_at": "near k = (0.03, −0.11, 0.33)", "conduction_bottom_at": "zone-boundary point k = (0, 0, 0.5)", "least_direct_gap_eV": 1.42, "least_direct_gap_at": "zone-boundary point k = (0, 0, 0.5)", "band_gap_with_spin_orbit_eV": 1.38}, "structure": {"cell": {"a": 4.102, "b": 7.622, "c": 8.078, "alpha": 67.22, "beta": 84, "gamma": 81}, "sites": [["In", "1a", 0, 0, 0], ["In", "1a", 0.4339, 0.4613, 0.7293], ["Se", "1a", 0.2597, 0.8247, 0.5396], ["Se", "1a", 0.4144, 0.5359, 0.2465], ["Se", "1a", 0.4706, 0.2672, 0.5252], ["Se", "1a", 0.5559, 0.9015, 0.8641], ["Se", "1a", 0.9059, 0.3609, 0.9621], ["Se", "1a", 0.9793, 0.7258, 0.347]], "relaxed_in": "r²SCAN+rVV10", "starting_structure": "a calculated one from the Alexandria database"}, "ground_state": {"method": "r²SCAN+rVV10", "program": "dft", "energy_above_hull_meV_per_atom": 85, "band_gap_eV": 0.9, "magnetic_order": "none"}, "notes_on_the_results": {"notes": ["At their nearest, the two edges' k-points lie 0.15 Å⁻¹ apart.", "The gap with spin–orbit coupling is HSE06's, less the 0.02 eV that the coupling takes from the gap in r²SCAN on this structure.", "The remaining notes are on the crystal's structure and ground state.", "Another structure of this formula, one from Alexandria in space group P1 too but with its atoms arranged differently, lies 22 meV per atom below the crystal."]}, "run_times": {"this_property": ["HSE06 single point with band energies (8 atoms, 72 k-points, bands at 7 k-points): 58 s on 16 vCPUs (AMD EPYC).", "r²SCAN single point (8 atoms, 48 k-points): 16 s on 4 vCPUs (AMD EPYC).", "r²SCAN single point (8 atoms, 180 k-points): 14 s on 16 vCPUs (AMD EPYC).", "r²SCAN single point with band energies (8 atoms, 96 k-points, bands at 298 k-points): 22 s on 16 vCPUs (AMD EPYC).", "r²SCAN single point with band energies (8 atoms, 96 k-points, bands at 22 k-points): 32 s on 4 vCPUs (AMD EPYC).", "r²SCAN+SOC single point with band energies (8 atoms, 72 k-points, with a search for the band edges over many further k-points): 44 s on 16 vCPUs (AMD EPYC).", "Together these used 40 vCPU-minutes.", "Of these, the runs added for a study of the band edges with spin–orbit coupling (methods run: r²SCAN, r²SCAN+SOC) used 25 vCPU-minutes.", "A calculation may also rest on runs that weren't added for it."]}}